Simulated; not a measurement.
{"formula": "Sr3Ge2B6O16", "space_group": "P-1", "property": "thermal expansion", "method": {"name": "the quasi-harmonic approximation to first order (Grüneisen's relation), by finite displacements in r²SCAN", "program": "The DFT code for the forces and stresses, with our own scripts for the phonons and their sums", "known_error": "In our test of r²SCAN on 31 insulators without moments, mostly simple and all bonded in three dimensions, which left out unsettled results, the mean coefficient near 300 K was typically 9% from the measured one, and nine in ten were within 20%."}, "notes": ["Wavevectors q are in the reciprocal axes of the conventional cell.", "The remaining notes are on the crystal's structure and ground state.", "The gap in r²SCAN is typically 20 to 30% too narrow, by our tests."], "structure": {"cell": {"a": 5.005, "b": 7.343, "c": 8.483, "alpha": 76.49, "beta": 77.2, "gamma": 89.74}, "sites": [["Sr", "1a", 0, 0, 0], ["Sr", "2i", 0.0967, 0.593, 0.7575], ["Ge", "2i", 0.2991, 0.1856, 0.553], ["B", "2i", 0.2707, 0.7422, 0.3042], ["B", "2i", 0.46, 0.3117, 0.9606], ["B", "2i", 0.4611, 0.0903, 0.2409], ["O", "2i", 0.0293, 0.3074, 0.6406], ["O", "2i", 0.1869, 0.3216, 0.9883], ["O", "2i", 0.266, 0.1827, 0.3535], ["O", "2i", 0.2935, 0.9639, 0.6885], ["O", "2i", 0.3312, 0.9347, 0.2043], ["O", "2i", 0.3748, 0.6112, 0.1974], ["O", "2i", 0.3871, 0.704, 0.454], ["O", "2i", 0.409, 0.7719, 0.9147]], "relaxed_in": "r²SCAN", "starting_structure": "a measured one from the Crystallography Open Database"}, "values": {"mean_linear_expansion_at_300_K_1e-6_per_K": null}, "ground_state": {"method": "r²SCAN", "program": "dft", "energy_above_hull_meV_per_atom": 0, "magnetic_order": "none"}, "notes_on_the_results": {"notes": ["The expansion isn't settled, since its modes vary so much over the zone that these wavevectors don't stand for them, to judge by the learned potentials PET-OMAD and PET-MAD, on structures that the potentials relaxed and DFT didn't. The numbers that follow may be far off, and aren't counted as results. The phonons are frozen waves at 2 special wavevectors, in supercells of up to 54 atoms, with the crystal pulled and pushed by up to 0.8%. As a check, a set that samples the zone more coarsely (one special wavevector, in a supercell of 54 atoms) gives a mean coefficient of 7.7 × 10⁻⁶/K and a mean Grüneisen parameter of 0.87, both at 300 K. In one direction the two sets' coefficients differ by up to 1.1 × 10⁻⁶/K. Both sets were chosen from the lattice alone, since none of the learned potentials could guide the choice.", "At 300 K the mean linear coefficient is 7.9 × 10⁻⁶/K: 5.7 along a, 12.2 along b and 5.5 along c. The mean coefficient is 4.2 at 100 K, 6.7 at 200 K, 8.7 at 400 K, 9.2 at 500 K, 9.8 at 700 K, 10.2 at 1000 K and 10.3 at 1300 K, and averages 9.5 from 300 to 1000 K. The modes and the stiffness are kept as at 0 K, so above 300 K a real crystal's coefficient usually rises further than these do.", "At 300 K the coefficient is the mean Grüneisen parameter, 0.90, times the heat capacity, 2.27 J/(K cm³), over three times the bulk modulus, 85.9 GPa by Reuss's bound, all at the volume that zero-point motion gives at 0 K. The first two multiply to the thermal pressure coefficient, by which the pressure rises at fixed volume: 2.04 MPa/K. The full quasi-harmonic approximation, which lets the crystal soften as it swells and here, as a simplification, takes each frequency as a straight line in the strain, gives 8.3 × 10⁻⁶/K, and in insulators tends to overshoot.", "The lowest third of the modes, at 166 cm⁻¹ on average and with 48% of their kinetic energy on O, have a Grüneisen parameter of 1.26, and add 5.8 × 10⁻⁶/K to the mean coefficient. For the middle third (493 cm⁻¹, 80% on O) those are 0.55 and 1.7, and for the highest (968 cm⁻¹, 50% on O) 0.41 and 0.5. In the coarser set of wavevectors the parameters differ from these by up to 0.03, and the frequencies by up to 3%. Modes with a negative Grüneisen parameter cancel under 1% of what the rest adds. In the coarser set that share is 1%.", "In so low a symmetry the expansion's principal directions needn't be the cell's axes. The three principal coefficients are 4.7, 5.7 and 13.4 × 10⁻⁶/K at 300 K. The lowest lies at 40° to a, 68° to b and 66° to c, and the highest at 74° to a, 22° to b and 88° to c. At that rate α changes by +0.07°, β changes by −0.05° and γ changes by −0.26° for each 1000 K.", "Zero-point motion changes the static crystal's volume by +0.87%, and warming to 300 K by a further +0.44%, which makes 11.08 Å³ per atom. That takes the bulk modulus from the static crystal's 89.4 GPa to 83.9. The heat capacity at 300 K is 15.1 J/(K·mol of atoms) at constant volume, and 15.2 at constant pressure.", "The calculated modes' frequencies follow, in cm⁻¹ at the volume of 0 K, with each one's Grüneisen parameter under an even pressure in brackets. At q = (0, 0, 1/2), which stands for 50.0% of the zone: 57 (−0.47), 68 (0.14), 77 (0.94), 86 (1.05), 98 (1.06), 102 (0.00), 106 (2.20), 106 (0.50), 116 (2.28), 121 (1.89), 128 (1.23), 134 (1.69), 149 (1.97), 150 (2.56), 159 (2.01), 172 (1.01), 182 (1.01), 193 (0.71), 197 (1.32), 211 (0.80), 217 (1.03), 226 (1.05), 247 (2.69), 251 (1.04), 264 (0.71), 272 (1.93), 277 (0.83), 290 (0.86), 297 (0.30), 314 (0.99), 317 (1.04), 329 (0.28), 334 (0.56), 386 (0.47), 391 (0.19), 395 (0.65), 409 (0.70), 415 (0.78), 432 (0.55), 475 (0.31), 476 (0.36), 525 (0.56), 528 (0.52), 562 (0.60), 563 (0.52), 581 (0.37), 604 (0.24), 620 (0.43), 631 (0.29), 665 (0.48), 667 (0.49), 687 (0.00), 717 (0.31), 749 (0.33), 759 (0.16), 759 (0.14), 762 (0.50), 781 (0.42), 783 (0.38), 824 (0.50), 831 (0.48), 848 (0.41), 860 (0.44), 870 (0.61), 871 (0.56), 881 (0.61), 886 (0.59), 892 (0.58), 944 (0.40), 960 (0.42), 976 (0.24), 1008 (0.35), 1032 (0.20), 1053 (0.40), 1077 (0.32), 1078 (0.42), 1097 (0.44), 1246 (0.37), 1306 (0.43), 1367 (0.41), 1369 (0.39). At q = (1/2, 0, 1/2), which stands for 50.0% of the zone: 78 (1.69), 83 (1.69), 100 (1.29), 100 (1.25), 106 (0.78), 108 (1.60), 110 (2.00), 125 (0.05), 127 (1.52), 137 (1.69), 142 (2.27), 146 (1.24), 150 (1.68), 156 (1.36), 164 (0.84), 183 (0.97), 188 (1.55), 199 (1.52), 202 (1.10), 216 (1.45), 230 (0.73), 240 (0.36), 246 (1.52), 247 (2.10), 267 (0.43), 274 (0.57), 279 (1.48), 295 (1.78), 298 (0.89), 302 (0.54), 318 (0.75), 327 (0.49), 336 (0.71), 355 (0.66), 388 (0.55), 395 (0.51), 407 (0.79), 430 (0.51), 451 (0.38), 475 (0.47), 477 (0.39), 513 (0.64), 517 (0.46), 559 (0.43), 559 (0.56), 578 (0.38), 600 (0.31), 621 (0.39), 630 (0.27), 650 (0.33), 655 (0.50), 677 (0.14), 718 (0.29), 740 (0.48), 751 (0.20), 757 (0.02), 760 (0.38), 777 (0.41), 782 (0.36), 823 (0.49), 826 (0.49), 853 (0.49), 858 (0.55), 876 (0.57), 878 (0.64), 884 (0.58), 894 (0.58), 907 (0.43), 918 (0.47), 992 (0.30), 994 (0.22), 1020 (0.30), 1029 (0.49), 1047 (0.34), 1052 (0.43), 1073 (0.33), 1078 (0.34), 1245 (0.36), 1261 (0.43), 1379 (0.41), 1435 (0.40).", "In DFT the crystal has no imaginary mode at the wavevectors that were calculated for these numbers, at the volume that it has at rest. It is stable throughout the zone in the learned potentials PET-OMAD, PET-MAD and PET-OMat, on structures that the potentials relaxed and DFT didn't. Left out are defects, melting and other changes of phase, and any anharmonicity beyond the modes' shift with strain.", "A separate calculation of its harmonic spectrum, by frozen waves, found no imaginary mode at its own wavevectors."]}, "run_times": {"this_property": ["The learned potential PET-OMAD, relaxation, and quasi-harmonic phonons in supercells (27-atom unit cell): 9.2 min on 16 vCPUs (AMD EPYC).", "The learned potential PET-MAD, relaxation, and quasi-harmonic phonons in supercells (27-atom unit cell): 11 min on 16 vCPUs (AMD EPYC).", "The learned potential PET-OMat, relaxation, and quasi-harmonic phonons in supercells (27-atom unit cell): 5.0 min on 16 vCPUs (Intel Xeon).", "r²SCAN single point, 1144 runs: from 6 s (27 atoms, 84 k-points) to 67 s (54 atoms, 18 k-points) on 16 vCPUs, summing to 4.7 h.", "Together these used 82 vCPU-hours."]}}